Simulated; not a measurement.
{"formula": "AgAuTe4", "space_group": "P2/c", "property": "Seebeck coefficient against doping and temperature", "of": {"carriers": "electrons"}, "method": {"name": "Boltzmann equation at a constant relaxation time, on HSE06's bands with spin–orbit coupling, as our own script fitted them to its levels and r²SCAN's", "program": "The DFT code and BoltzTraP2 26.3.1", "known_error": "In our tests on five undoped semimetals at 300 K, it had the wrong sign in two, and missed the measured coefficients by 8 to 79 μV/K, while it gave another, Fe₂VAl, a false gap of about 1 eV. In later tests with the DFT code on ScAs and WSi₂, whose bands overlap by over 1 eV, it had the right signs, and missed their small coefficients by up to 7 μV/K. Our only test on a doped crystal whose bands overlap by over 0.1 eV in r²SCAN was Cu₃SbSe₄, which is really a semiconductor, and there it missed measured coefficients by up to 370 μV/K."}, "notes": ["BoltzTraP2 interpolated the bands from 726 k-points that symmetry leaves distinct, and misses further points near the edges by about 4 meV.", "The undoped values hang on the gap, and the coefficient above all on the assumption that electrons and holes have the same relaxation time.", "Each mass is that of one parabolic band with as many electrons and the same conductivity or Seebeck coefficient. Those are of the electrons alone, and count the undoped crystal's own among them.", "The values without an axis are for grains of all orientations side by side. In so low a symmetry the axes are the conductivity's principal ones, which are found anew at each doping and temperature.", "While one sign of carrier conducts, the coefficient depends on how the relaxation time changes with energy, and not on its length. The second set of values has scattering in proportion to the density of states, which in doped crystals missed measurements by more, nearly always falling short, and sometimes had the wrong sign.", "Doping only moves the Fermi level in the static crystal's bands, which is crude at 10²¹ per cm³. Phonon drag and polarons are left out, and whether the crystal can be so doped or so heated isn't calculated.", "The remaining notes are on the crystal's structure and ground state.", "r²SCAN+rVV10 puts Cu's and Ag's filled d levels too high, so such a compound's gap is typically 0.6 to 1.1 eV too narrow, and can close."], "caution": "Some of these results are doubtful; see the notes after them.", "structure": {"cell": {"a": 8.928, "b": 4.51, "c": 10.204, "beta": 124.06}, "sites": [["Ag", "2e", 0, 0.0196, 0.25], ["Au", "2b", 0.5, 0.5, 0], ["Te", "4g", 0.2036, 0.4686, 0.2046], ["Te", "4g", 0.3071, 0.0992, 0.0453]], "relaxed_in": "r²SCAN+rVV10", "starting_structure": "a measured one from the Crystallography Open Database"}, "values": {"net_doping_per_cm3": [1e+18, 1e+19, 1e+20, 1e+21], "seebeck_coefficient_microvolt_per_K": {"300 K": [-69, -143, -69, -37], "600 K": [-28, -111, -143, -68], "900 K": [-24, -54, -171, -93]}, "seebeck_coefficient_with_scattering_by_density_of_states_microvolt_per_K": {"300 K": [-106, -63, -3, -5], "600 K": [-68, -77, -27, -7], "900 K": [-50, -54, -47, -8]}, "seebeck_coefficient_by_axis_microvolt_per_K": {"best conducting": {"300 K": [-122, -142, -66, -37], "600 K": [-102, -154, -142, -68], "900 K": [-60, -101, -184, -94]}, "second": {"300 K": [-17, -140, -68, -33], "600 K": [30, -66, -132, -65], "900 K": [-5, -17, -142, -92]}, "third": {"300 K": [-13, -156, -80, -40], "600 K": [27, -84, -166, -69], "900 K": [24, -13, -182, -92]}}, "conductivity_over_relaxation_time_1e18_per_ohm_m_s": {"300 K": [0.46, 1.5, 12, 68], "600 K": [2.1, 2.4, 11, 64], "900 K": [5.3, 5.4, 10, 60]}, "conductivity_over_relaxation_time_by_axis_1e18_per_ohm_m_s": {"best conducting": {"300 K": [0.69, 2.5, 18, 110], "600 K": [2.8, 3.5, 16, 100], "900 K": [7.0, 7.3, 15, 94]}, "second": {"300 K": [0.52, 1.4, 11, 51], "600 K": [2.5, 2.7, 10, 50], "900 K": [5.9, 6.0, 9.7, 48]}, "third": {"300 K": [0.18, 0.54, 5.4, 45], "600 K": [1.0, 1.1, 5.2, 41], "900 K": [3.0, 3.0, 5.4, 37]}}, "undoped_seebeck_coefficient_microvolt_per_K": {"300 K": -4, "600 K": -17, "900 K": -20}, "undoped_seebeck_coefficient_with_scattering_by_density_of_states_microvolt_per_K": {"300 K": -97, "600 K": -66, "900 K": -50}, "undoped_seebeck_coefficient_by_axis_microvolt_per_K": {"best conducting": {"300 K": -47, "600 K": -94, "900 K": -54}, "second": {"300 K": 24, "600 K": 41, "900 K": -4}, "third": {"300 K": 64, "600 K": 40, "900 K": 28}}, "undoped_conductivity_over_relaxation_time_1e18_per_ohm_m_s": {"300 K": 0.43, "600 K": 2.1, "900 K": 5.3}, "undoped_conductivity_over_relaxation_time_by_axis_1e18_per_ohm_m_s": {"best conducting": {"300 K": 0.6, "600 K": 2.7, "900 K": 7.0}, "second": {"300 K": 0.51, "600 K": 2.5, "900 K": 5.9}, "third": {"300 K": 0.18, "600 K": 1.0, "900 K": 3.0}}, "undoped_carriers_of_each_sign_per_cm3": {"300 K": 1.5e+18, "600 K": 9.5e+18, "900 K": 3e+19}, "fermi_level_above_the_conduction_band_bottom_eV": {"300 K": [0.01, 0.07, 0.22, 0.45], "600 K": [0.02, 0.04, 0.19, 0.44], "900 K": [0.02, 0.04, 0.14, 0.42]}, "conductivity_mass_in_electron_masses": {"300 K": [0.18, 0.19, 0.24, 0.42], "600 K": [0.22, 0.22, 0.27, 0.44], "900 K": [0.28, 0.28, 0.31, 0.47]}, "seebeck_mass_in_electron_masses": {"300 K": [0.23, 0.28, 0.51, 1.2], "600 K": [0.4, 0.42, 0.63, 1.2], "900 K": [0.62, 0.63, 0.75, 1.1]}, "highest_power_factor_over_relaxation_time_1e10_W_per_m_K2_s": {"300 K": 11, "600 K": 34, "900 K": 57}, "doping_at_that_power_factor_per_cm3": {"300 K": 4e+20, "600 K": 5e+20, "900 K": 6e+20}, "seebeck_coefficient_at_that_power_factor_microvolt_per_K": {"300 K": -57, "600 K": -94, "900 K": -121}, "with_a_coefficient_of_at_least_100_microvolt_per_K": {"highest_power_factor_over_relaxation_time_1e10_W_per_m_K2_s": {"300 K": 4.3, "600 K": 34}, "doping_at_that_power_factor_per_cm3": {"300 K": 3e+19, "600 K": 4e+20}, "seebeck_coefficient_at_that_power_factor_microvolt_per_K": {"300 K": -101, "600 K": -101}}, "gap_of_these_bands_eV": 0.05}, "ground_state": {"method": "r²SCAN+rVV10", "program": "dft", "energy_above_hull_meV_per_atom": 0, "magnetic_order": "none"}, "notes_on_the_results": {"notes": ["The bands are r²SCAN's, corrected by a fit to HSE06's own levels at 48 k-points. Near the edges the fit misses a point that is left out of it by about 7 meV, on average.", "The bands have a gap of 0.05 eV, against an overlap of 0.15 eV in r²SCAN with spin–orbit coupling. A narrow gap or an overlap can change much with the method, and these results with it. HSE06 was made self-consistent on a thin k-mesh, which can widen a narrow gap by about 0.05 eV.", "Within 0.3 eV of their bottom, the conduction bands have minima at the zone-boundary point k = (0, 0.5, 0) (one valley) and at the zone-boundary point k = (0, 0.5, 0) (one valley, 0.28 eV higher). Here k is in the reciprocal axes of the conventional cell. Valleys with a barrier of under 15 meV between them count as one.", "If the real crystal has a gap, even HSE06 may leave it too narrow or closed, since the structure was relaxed without one, which can move the bonds that set it.", "The undoped crystal's own electrons and holes change the coefficient by 10 μV/K or more up to 10¹⁸ per cm³ at 300 K, up to 10¹⁹ at 600 K and up to 10²⁰ at 900 K, and the second set's often at heavier doping and lower temperature too. Those values hang on the gap, and on giving electrons and holes the same relaxation time.", "The highest power factor is sought among the dopings of 10¹⁷ to 10²¹ per cm³ that give the coefficient the carriers' own sign, and leave the Fermi level within 0.5 eV of the gap. At 300 and 600 K its coefficient is under 100 μV/K in size, so the carriers' own conduction of heat would leave a poor thermoelectric."]}, "run_times": {"this_property": ["r²SCAN single point (12 atoms, 32 k-points): 14 s on 4 vCPUs (AMD EPYC).", "r²SCAN single point (12 atoms, 270 k-points): 15 s on 16 vCPUs (AMD EPYC).", "r²SCAN single point with band energies, 3 runs (12 atoms, 144 k-points): from 13 s (bands at 22 k-points) to 26 s (bands at 213 k-points) on 16 vCPUs (AMD EPYC), summing to 55 s.", "r²SCAN+SOC single point with band energies, 17 runs (12 atoms, 144 k-points): from 29 s (bands at 6 k-points) to 89 s (bands at 75 k-points) on 16 vCPUs (AMD EPYC), summing to 18 min.", "Gaussian-process model of a hybrid's correction to the bands, 4 runs: 2 s each on 4 vCPUs (AMD EPYC), summing to 8 s.", "HSE06+SOC single point with band energies, 6 runs (12 atoms, 12 k-points, light settings): from 77 s (bands at 6 k-points) to 89 s (bands at 9 k-points) on 32 vCPUs (AMD EPYC), summing to 8.4 min.", "BoltzTraP2, band interpolation and Boltzmann transport (12 atoms, 9 bands, 726 irreducible k-points): 18 s on 4 vCPUs (AMD EPYC).", "BoltzTraP2, band interpolation and search for valleys (12 atoms, 9 bands, 726 irreducible k-points): 15 s on 4 vCPUs (AMD EPYC).", "Together these used 9.7 vCPU-hours."]}}